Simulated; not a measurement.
{"formula": "SrLaCuSeS2", "space_group": "Cmcm", "property": "electric field gradients and quadrupole couplings", "method": {"name": "r²SCAN+rVV10", "program": "dft", "known_error": "In our tests on 74 crystals, 83 quadrupole couplings of various elements lay typically 10% from the measured ones, and within 25% four times in five, though small ones can be far off."}, "notes": ["The gradients are for atoms at rest. Vzz is the tensor's principal value of largest size. A coupling is the size of eQVzz/h, for the isotope's tabulated quadrupole moment Q (Stone, IAEA, INDC(NDS)-0833, 2021).", "The remaining notes are on the crystal's structure and ground state.", "r²SCAN+rVV10 puts Cu's and Ag's filled d levels too high, so such a compound's gap is typically 0.6 to 1.1 eV too narrow, and can close."], "caution": "Some of these results are doubtful; see the notes after them.", "structure": {"cell": {"a": 4.081, "b": 13.135, "c": 11.086}, "sites": [["Sr", "4c", 0, 0.2392, 0.25], ["La", "4a", 0, 0, 0], ["Cu", "4c", 0, 0.5286, 0.25], ["Se", "4c", 0, 0.9163, 0.25], ["S", "8f", 0, 0.3635, 0.5847]], "relaxed_in": "r²SCAN+rVV10", "starting_structure": "a calculated one from the Open Quantum Materials Database"}, "values": {"sites": {"Sr": {"Vzz_1e21_V_per_m2": -3.78, "asymmetry": 0.5, "isotope": "87Sr", "quadrupole_coupling_size_MHz": 27.8, "highest_NQR_line_MHz": 4.55}, "La": {"Vzz_1e21_V_per_m2": 5.19, "asymmetry": 0.19, "isotope": "139La", "quadrupole_coupling_size_MHz": 25.9, "highest_NQR_line_MHz": 5.52}, "Cu": {"Vzz_1e21_V_per_m2": -1.98, "asymmetry": 0.76, "Vzz_axis": "along c", "isotope": "63Cu", "quadrupole_coupling_size_MHz": 10.5, "highest_NQR_line_MHz": 5.74}, "Se": {"Vzz_1e21_V_per_m2": -10.2, "asymmetry": 0.88}, "S": {"Vzz_1e21_V_per_m2": 5.18, "asymmetry": 0.02, "isotope": "33S", "quadrupole_coupling_size_MHz": 8.7, "highest_NQR_line_MHz": 4.35}}}, "ground_state": {"method": "r²SCAN+rVV10", "program": "dft", "energy_above_hull_meV_per_atom": 46, "magnetic_order": "none"}, "notes_on_the_results": {"notes": ["By Löwdin's projections, Cu's d orbitals hold 9.77 electrons, and dxy + dx²−y² − (dxz + dyz)/2 − dz² is +0.02, with z along the axis of Vzz. These counts move charge from anions to cations, so they compare only between sites with like neighbours, and to about 0.03 electron. A positive imbalance makes Vzz more positive, but uneven p orbitals, which aren't counted, often outweigh it.", "Where the asymmetry is near 1, Vzz's sign and axis say little."]}, "run_times": {"this_property": ["r²SCAN+rVV10 single point with electric field gradients (12 atoms, 162 k-points): 32 s on 4 vCPUs (AMD EPYC).", "r²SCAN+rVV10 single point (12 atoms, 162 k-points): 46 s on 4 vCPUs (AMD EPYC).", "Together these used 5.2 vCPU-minutes."]}}